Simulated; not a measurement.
{"material": "amorphous La₄₆Hf₄₀Sc₁₄ oxide", "nominal_atomic_percent": {"Hf": 14.81, "La": 17.04, "O": 62.96, "Sc": 5.19}, "how_its_cells_were_made": "The learned potential PET-MAD-S 1.6 cooled 6 melts of about 99 atoms (starting temperature 4200 to 4500 K) at 93 to 290 K/ps, with its pressure corrected to DFT's, to 45% of their starting temperature, and then to 300 K in a few ps. VASP, in r²SCAN+rVV10 without spin, then relaxed each glass's atoms and volume at 0 K. Springs kept the hot anions from pairing. So fast a quench leaves more disorder than a real glass has, and the composition may really crystallise or unmix.", "cell": "Number 4 of 6. One cell's values scatter about the glass's.", "atoms_in_the_cell": {"Hf": 14, "La": 17, "O": 61, "Sc": 5}, "structure": {"method": "A learned potential's quench, last relaxed in r²SCAN+rVV10 by our DFT code.", "cubic_cell_side_angstrom": 11.086, "positions_angstrom": {"Hf": [[1.93, 7.86, 3.47], [6.44, 9.8, 7.11], [7.7, 1.1, 4.15], [4.82, 8.01, 9.36], [2.09, 0.77, 1.69], [4.64, 2.55, 5.19], [0.76, 6.69, 0.67], [10.11, 3.34, 1.89], [7.54, 9.16, 3.75], [10.82, 1.19, 4.71], [4.87, 2.54, 1.7], [9.47, 6.66, 2.55], [1.58, 9.89, 9.6], [2.54, 10.39, 6.59]], "La": [[8.0, 6.69, 6.87], [10.08, 4.39, 9.17], [7.51, 2.83, 7.26], [4.6, 7.14, 5.69], [10.73, 5.06, 5.42], [4.39, 10.55, 3.92], [7.05, 5.77, 0.04], [1.51, 6.63, 8.32], [4.76, 1.19, 9.25], [6.79, 10.22, 0.55], [10.67, 8.9, 5.87], [2.36, 4.16, 3.22], [9.48, 8.34, 9.59], [1.83, 2.55, 7.28], [4.82, 4.68, 8.21], [10.06, 10.33, 1.92], [6.87, 4.75, 3.73]], "O": [[0.22, 5.25, 2.08], [1.16, 5.28, 10.37], [6.18, 7.87, 7.8], [0.67, 0.29, 6.28], [9.41, 10.29, 4.4], [3.96, 7.91, 3.56], [6.04, 1.36, 0.21], [5.16, 2.45, 7.18], [9.25, 4.64, 3.34], [6.72, 10.67, 5.13], [0.71, 0.34, 3.16], [8.54, 9.36, 7.3], [0.75, 4.56, 7.47], [5.74, 8.15, 0.13], [2.54, 7.09, 1.59], [4.73, 3.88, 3.53], [3.21, 8.85, 10.27], [0.62, 2.56, 9.65], [8.65, 8.54, 2.26], [1.68, 6.32, 4.62], [9.09, 1.95, 9.03], [0.64, 2.94, 4.87], [8.9, 10.16, 10.84], [1.92, 9.28, 4.92], [6.74, 3.59, 9.49], [3.25, 3.24, 9.09], [6.61, 3.63, 1.43], [3.42, 0.96, 5.68], [2.65, 0.2, 8.46], [8.35, 6.3, 9.21], [9.06, 4.54, 6.93], [6.12, 5.32, 6.17], [9.8, 6.87, 0.48], [7.47, 6.35, 2.28], [0.66, 8.08, 10.17], [10.73, 10.59, 8.86], [3.37, 1.57, 0.29], [9.42, 1.99, 3.37], [1.58, 8.98, 7.7], [6.81, 2.73, 5.03], [0.19, 8.04, 2.43], [7.12, 0.49, 7.84], [3.11, 10.06, 1.97], [6.72, 8.04, 5.21], [3.51, 4.0, 1.18], [9.43, 1.66, 0.77], [10.49, 7.13, 7.37], [3.28, 3.85, 5.8], [0.9, 10.97, 0.17], [5.86, 9.28, 2.58], [3.25, 1.77, 3.02], [3.71, 6.89, 7.84], [5.52, 9.99, 9.05], [5.72, 1.35, 3.28], [4.43, 9.57, 6.34], [9.09, 4.13, 0.32], [9.49, 7.13, 4.61], [5.08, 6.07, 9.95], [9.1, 1.33, 5.97], [7.8, 10.99, 2.54], [0.96, 2.68, 1.5]], "Sc": [[9.14, 0.25, 7.72], [2.18, 3.38, 10.8], [4.16, 8.36, 1.47], [7.68, 2.58, 11.0], [10.51, 1.08, 10.25]]}}, "density": {"method": "The volume that VASP's r²SCAN+rVV10 gave after the learned potential's quench.", "known_error": "It was 4% from the measured density (root mean square) in 45 oxide glasses and dense films.", "g_per_cm3": 7.39}, "thermal_conductivity": {"method": "Calculated by the harmonic theory of Allen and Feldman, in r²SCAN+rVV10 without spin, by our plane-wave PAW DFT code. That relaxed the cell's atoms again at its volume, to 0.003 eV/Å, and found its force constants by perturbation theory, at 500 eV and Γ. They were interpolated to 4×4×4 wavevectors, with the long-ranged forces of the Born charges. A mode's diffusivity sums its couplings to the others by the heat flux, and we gave that sum's delta function a Gaussian's standard deviation of 0.99 meV, which is four spacings of the lower half of the modes. The modes have Bose–Einstein statistics, and the structure is frozen at every temperature. Anharmonicity, the long free paths of sound waves, any electrons' heat and a film's interfaces are left out.", "known_error": "It usually reads low, and it failed its check on films. For about 55 bulk oxide glasses at room temperature, it gave a median 0.8 of the measured value, and 0.65 to 1.1 for eight in ten. About a quarter of those were measured as diffusivities, which we multiplied by our own heat capacities. For 19 oxide and nitride films the median was 0.8 too, but that range was 0.5 to 1.6, and it predicted the changes between one laboratory's films no better than assuming none. In–Zn and In–Ga–Zn oxides read 0.45 to 0.75, and no oxide of Hf or Zr could be checked. Other temperatures are nearly unchecked, and the cold values can be much lower still, as Si₃N₄'s was at 100 K.", "at_300_k_w_per_m_k": 0.813, "along_x_y_and_z_at_300_k_w_per_m_k": [0.84, 0.801, 0.799], "by_temperature_w_per_m_k": {"100 K": 0.43, "150 K": 0.583, "200 K": 0.691, "250 K": 0.764, "300 K": 0.813, "400 K": 0.872, "500 K": 0.904, "600 K": 0.922}}, "dielectric_response": {"method": "Perturbation theory in r²SCAN+rVV10 by our DFT code, on a shifted 2×2×2 mesh, with the ions' part from the harmonic modes at Γ. One soft mode can dominate that part in a cell.", "known_error": "These weren't themselves checked against measurements. In 356 oxide cells both constants were a median 2% above those of a method in VASP, whose static constant erred by about 25% against measured oxides. That one was 1.6 to 1.8 times too high for five of nine films with much La or Zr, and only 0.4 to 0.6 of the four highest measured constants, those of Nb₂O₅, SrTa₂O₆, LaLuO₃ and a bismuth borate.", "electronic_dielectric_constant": 4.41, "static_dielectric_constant": 24.5, "mean_born_charges_e": {"Hf": 4.91, "La": 4.17, "O": -2.6, "Sc": 3.74}}, "notes_on_the_results": {"remarks": ["1 of the 6 melts showed Bragg peaks at first, and ended amorphous only when cooled again, faster."]}, "run_times": ["r²SCAN+rVV10 relaxation, perturbation theory with a field and Allen–Feldman sums in our DFT code (97 atoms): 728 s on 16 vCPUs (AMD EPYC)."]}